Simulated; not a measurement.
{"formula": "PtV2Te6", "space_group": "C2/m", "property": "relaxed structure and formation energy", "method": {"name": "r²SCAN+rVV10", "program": "our DFT code", "known_error": "On layered crystals in our tests, it missed measured formation enthalpies by 0.08 eV per atom and volumes by 1.9% on average. Its competing phases and elements may have used any of our builds. Put on one zero, their energies agreed within 0.13 meV per atom in nine of ten, but about one magnetic run in fifty ended in another state."}, "notes": ["A learned potential took the relaxation's first steps, and DFT finished it. No distortion of lower symmetry was looked for, except any that an order of spins or orbitals brings, so the crystal may be unstable against one.", "The values with spin–orbit coupling rest on a further run, with no atom moved and the spins started along c. All the others leave it out. In our tests on six compounds, our DFT code and VASP differed by 0.01 eV per atom on average in the coupling's effect on the formation energy.", "The hull is built from a list of measured and predicted phases of these elements, in the same method. Most of those were relaxed by a learned potential and then loosely by DFT, which in a few left the potential's cell as it was.", "In our tests the cohesive energies of 22 transition metals missed by 0.4 eV per atom on average, and a compound carries its elements' errors in proportion.", "The states at the Fermi level are averaged over about 0.1 eV.", "A label such as Te1 counts that element's sites, in the structure's order.", "The formation energy is relative to fcc Pt, bcc V and trigonal Te.", "Our list of phases has no other structure of this formula, so none was compared."], "caution": "Some of these results are doubtful; see the notes after them.", "structure": {"cell": {"a": 13.454, "b": 3.461, "c": 11.034, "beta": 116.5}, "sites": [["Pt", "2a", 0, 0, 0], ["V", "4i", 0.3262, 0, 0.7107], ["Te", "4i", -0.0039, 0, 0.7606], ["Te", "4i", 0.2161, 0, 0.1277], ["Te", "4i", 0.3351, 0, 0.4574]], "relaxed_in": "r²SCAN+rVV10", "before_relaxation": {"source": "a guess, made by putting other elements into a structure that a learned potential had relaxed, and scaling its cell", "space_group": "C2/m", "cell": {"a": 13.93, "b": 3.501, "c": 11.163, "beta": 119.38}, "sites": [["Pt", "2a", 0, 0, 0], ["V", "4i", 0.3321, 0, 0.7179], ["Te", "4i", 0.0003, 0, 0.7689], ["Te", "4i", 0.212, 0, 0.1248], ["Te", "4i", 0.3339, 0, 0.4611]]}}, "values": {"formation_energy_eV_per_atom": -0.315, "energy_above_hull_meV_per_atom": 191, "cohesive_energy_eV_per_atom": 3.76, "band_gap_eV": 0.0, "states_at_fermi_level_per_eV_per_atom": 0.25, "unenhanced_sommerfeld_coefficient_mJ_per_K2_per_mol_of_atoms": 0.58, "density_g_per_cm3": 7.67, "volume_Å3_per_atom": 25.55, "magnetic_order": "antiferromagnetic", "kind_of_order_is_decided_in_this_method": true, "net_moment_μB_per_formula_unit": 0.0, "formation_energy_with_spin_orbit_eV_per_atom": -0.302, "band_gap_with_spin_orbit_eV": 0.0, "states_at_fermi_level_with_spin_orbit_per_eV_per_atom": 0.26, "dimensions_of_bonding": 2, "is_polar": false, "nearest_neighbours_Å": {"Pt–Te": 2.6, "V–Te": 2.72}, "neighbours": {"Pt": "4 Te (2 at 2.60 and 2 at 2.62 Å) [PtTe₄ square, angles 87 to 93°]", "V": "7 Te (4 at 2.72, 2 at 2.75 and 1 at 2.85 Å)", "Te1": "1 Pt at 2.62 Å and 2 V at 2.72 Å", "Te2": "1 Pt at 2.60 Å, 2 V at 2.72 Å and 1 Te at 3.26 Å", "Te3": "3 V (2 at 2.75 and 1 at 2.85 Å) and 3 Te (1 at 3.26 and 2 at 3.32 Å)"}, "shortest_distances_of_other_pairs_Å": {"Pt–Pt": 3.46, "V–V": 3.46, "Pt–V": 3.46}, "lowest_mixture_of_other_formulas": [{"formula": "VTe2", "space_group": "Pa-3", "share_of_atoms": 0.667, "formation_energy_eV_per_atom": -0.547, "structure_is_by_analogy": true}, {"formula": "PtTe2", "space_group": "P-3m1", "share_of_atoms": 0.333, "formation_energy_eV_per_atom": -0.427, "structure_is_from": "the Materials Project"}], "energy_above_that_mixture_meV_per_atom": 191}, "notes_on_the_results": {"notes": ["Through its 4 Te, Pt shares edges with 4 V. Through its 7 Te, V shares faces with 2 V, and edges with 2 Pt and 2 V.", "The strongest bonds, judged by their lengths, form layers, and the shortest contact between those is Te–Te at 3.75 Å.", "DFT often gives a metal weak moments that the real one lacks, so this one's may not be real.", "It has no gap, as the valence and conduction bands overlap, by at least 0.31 eV.", "With spin–orbit coupling it has no gap, as the valence and conduction bands overlap by at least 0.23 eV. Without it there is none, as they overlap by at least 0.31 eV. The two overlaps come from different k-points, so a change in them needn't all be the coupling's."]}, "run_times": {"relaxation_and_ground_state": ["The learned potential PET-OMat, first guess at the structure, which DFT may not use (9 atoms): 9 s on 4 vCPUs (Intel Xeon).", "Our DFT code, r²SCAN+rVV10 single point, 2 runs (9 atoms, 48 k-points, spin-polarised): 34 to 41 s each on 4 vCPUs (Intel Xeon).", "Our DFT code, r²SCAN+rVV10 single point, 15 runs (light settings): from 6 s (9 atoms, 270 k-points) to 68 s (18 atoms, 144 k-points, spin-polarised) on 16 vCPUs, summing to 7.4 min.", "Our DFT code, r²SCAN+rVV10 relaxation, 7 runs: from 17 s (9 atoms, 432 k-points, 5 steps) to 2.4 min (18 atoms, 216 k-points, spin-polarised, 5 steps) on 16 vCPUs, summing to 5.7 min.", "Our DFT code, r²SCAN+rVV10 single point with band energies, 3 runs (18 atoms, 216 k-points, spin-polarised): from 47 s (bands at 30 k-points) to 91 s (bands at 274 k-points) on 16 vCPUs, summing to 3.4 min.", "Our DFT code, r²SCAN+rVV10 single point with density of states (18 atoms, 60 k-points, 480-point k-mesh for the density of states, spin-polarised): 48 s on 16 vCPUs (AMD EPYC).", "Our DFT code, r²SCAN+rVV10+SOC single point with density of states (18 atoms, 60 k-points, 480-point k-mesh for the density of states): 12 min on 16 vCPUs (Intel Xeon).", "Our DFT code, r²SCAN+rVV10+SOC single point with band energies (18 atoms, 60 k-points, bands at 16 k-points): 78 s on 16 vCPUs (AMD EPYC).", "Together these used 8.4 vCPU-hours."]}}